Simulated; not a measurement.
{"formula": "MgNi4Al3", "space_group": "P4/mmm", "property": "relaxed structure and formation energy", "method": {"name": "r²SCAN", "program": "dft", "known_error": "On alloys and other crystals with few anions or none in our tests, it missed measured formation enthalpies by 0.05 eV per atom and volumes by 1.5% on average. Its competing phases and elements may have used any of our builds. Put on one zero, their energies agreed within 0.13 meV per atom in nine of ten, but about one magnetic run in fifty ended in another state."}, "notes": ["A learned potential took the relaxation's first steps, and DFT finished it. No distortion of lower symmetry was looked for, except any that an order of spins or orbitals brings, so the crystal may be unstable against one.", "The hull is built from a list of measured and predicted phases of these elements, in the same method. Most of those were relaxed by a learned potential and then loosely by DFT, which in a few left the potential's cell as it was.", "In our tests the cohesive energies of 22 transition metals missed by 0.4 eV per atom on average, and a compound carries its elements' errors in proportion.", "The states at the Fermi level are averaged over about 0.1 eV.", "A label such as Ni1 counts that element's sites, in the structure's order.", "The formation energy is relative to hcp Mg, ferromagnetic fcc Ni and fcc Al."], "values": {"formation_energy_eV_per_atom": -0.549, "energy_above_hull_meV_per_atom": 3, "cohesive_energy_eV_per_atom": 4.44, "band_gap_eV": 0.0, "states_at_fermi_level_per_eV_per_atom": 0.44, "unenhanced_sommerfeld_coefficient_mJ_per_K2_per_mol_of_atoms": 1.05, "density_g_per_cm3": 5.75, "volume_Å3_per_atom": 12.27, "magnetic_order": "none", "dimensions_of_bonding": 3, "is_polar": false, "nearest_neighbours_Å": {"Ni–Al": 2.43, "Mg–Ni": 2.68}, "neighbours": {"Mg": "8 Ni at 2.68 Å and 4 Mg at 2.88 Å", "Ni1": "4 Al at 2.43 Å, 4 Mg at 2.68 Å and 5 Ni (1 at 2.79 and 4 at 2.88 Å)", "Ni2": "8 Al (4 at 2.47 and 4 at 2.50 Å) and 6 Ni (1 at 2.79, 1 at 2.80 and 4 at 2.88 Å)", "Al1": "8 Ni at 2.47 Å and 6 Al (2 at 2.86 and 4 at 2.88 Å)", "Al2": "8 Ni (4 at 2.43 and 4 at 2.50 Å) and 5 Al (1 at 2.86 and 4 at 2.88 Å)"}, "shortest_distances_of_other_pairs_Å": {"Mg–Al": 3.07}, "lowest_mixture_of_other_formulas": [{"formula": "NiAl", "space_group": "Pm-3m", "share_of_atoms": 0.625, "formation_energy_eV_per_atom": -0.676, "structure_is_from": "the Materials Project"}, {"formula": "Mg2Ni3Al", "space_group": "P6_3/mmc", "share_of_atoms": 0.375, "formation_energy_eV_per_atom": -0.345, "structure_is_from": "OQMD"}], "energy_above_that_mixture_meV_per_atom": 3}, "structure": {"cell": {"a": 2.876, "c": 11.869}, "sites": [["Mg", "1a", 0, 0, 0], ["Ni", "2h", 0.5, 0.5, 0.1471], ["Ni", "2h", 0.5, 0.5, 0.3822], ["Al", "1b", 0, 0, 0.5], ["Al", "2g", 0, 0, 0.2591]], "relaxed_in": "r²SCAN", "before_relaxation": {"source": "a guess, made by putting other elements into another crystal's structure, and relaxing or resizing it with learned potentials", "space_group": "P4/mmm", "cell": {"a": 2.871, "c": 11.85}, "sites": [["Mg", "1a", 0, 0, 0], ["Ni", "2h", 0.5, 0.5, 0.1459], ["Ni", "2h", 0.5, 0.5, 0.382], ["Al", "1b", 0, 0, 0.5], ["Al", "2g", 0, 0, 0.2586]]}}, "notes_on_the_results": {"notes": ["Another structure of this formula, one from Alexandria in space group R-3m, lies 9 meV per atom above the crystal.", "The relaxed crystal is itself among the listed phases, one built by analogy with a form of Ni₄GaAl₃.", "No lower state came from starting with parallel or opposed spins."]}, "run_times": {"relaxation_and_ground_state": ["The learned potential PET-OMat, first guess at the structure, which DFT may not use (8 atoms): 11 s on 4 vCPUs (AMD EPYC).", "r²SCAN single point, 11 runs: from 7 s (8 atoms, 288 k-points, light settings) to 22 s (16 atoms, 144 k-points, spin-polarised, light settings) on 4 vCPUs (AMD EPYC), summing to 2.5 min.", "r²SCAN relaxation (8 atoms, 392 k-points, 6 steps): 16 s on 4 vCPUs (AMD EPYC).", "r²SCAN single point with band energies (8 atoms, 484 k-points, bands at 207 k-points): 17 s on 4 vCPUs (AMD EPYC).", "Together these used 13 vCPU-minutes."]}}